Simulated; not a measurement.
{"formula": "Cr4SnGeC2", "space_group": "P-6m2", "property": "relaxed structure and formation energy", "method": {"name": "r²SCAN", "program": "dft", "known_error": "On magnetic metals in our tests, it missed measured formation enthalpies by 0.08 eV per atom and volumes by 2% on average. Its competing phases and elements may have used any of our builds. Put on one zero, their energies agreed within 0.13 meV per atom in nine of ten, but about one magnetic run in fifty ended in another state."}, "notes": ["A learned potential took the relaxation's first steps, and DFT finished it. No distortion of lower symmetry was looked for, except any that an order of spins or orbitals brings, so the crystal may be unstable against one.", "The values with spin–orbit coupling rest on a further run, with no atom moved and the spins started along c. All the others leave it out.", "The hull is built from a list of measured and predicted phases of these elements, in the same method. Most of those were relaxed by a learned potential and then loosely by DFT, which in a few left the potential's cell as it was.", "In our tests the cohesive energies of 22 transition metals missed by 0.4 eV per atom on average, and a compound carries its elements' errors in proportion.", "The states at the Fermi level are averaged over about 0.1 eV.", "A label such as Cr1 counts that element's sites, in the structure's order.", "Our list of phases has no other structure of this formula, so none was compared.", "r²SCAN puts the magnetic metals Cr, Fe and Co too low in energy beside many of their compounds, so one that has been made can seem unstable, most of all where that element is among its competing phases. In our tests, the formation energies of CoSb, Co₂P, Zr₂Co, HfCo₂, FeGe, FeSi and Cr₃Si lay about 0.1 to 0.2 eV per atom above measured ones, but those of Pt's alloys with Cr or Fe (CrPt₃, FePt, FePt₃ and Fe₃Pt) lay about as far below. r²SCAN puts grey tin, the reference for Sn, about 0.1 eV per atom too far below white tin, the metal (against the real difference in Mehl et al., arXiv:2010.07168). So a metal's formation energy can be about 0.1 eV too high for each Sn atom, as our fit to measured intermetallics also finds, with a wide scatter. That changes its energy above the hull only where elemental Sn is a competing phase.", "r²SCAN can give a metal moments that are too large, or that the real one lacks, and can choose the wrong order."], "values": {"formation_energy_eV_per_atom": -0.004, "energy_above_hull_meV_per_atom": 22, "cohesive_energy_eV_per_atom": 4.54, "band_gap_eV": 0.0, "states_at_fermi_level_per_eV_per_atom": 0.49, "unenhanced_sommerfeld_coefficient_mJ_per_K2_per_mol_of_atoms": 1.15, "density_g_per_cm3": 6.85, "volume_Å3_per_atom": 12.83, "magnetic_order": "antiferromagnetic", "kind_of_order_is_decided_in_this_method": true, "net_moment_μB_per_formula_unit": 0.0, "formation_energy_with_spin_orbit_eV_per_atom": -0.004, "band_gap_with_spin_orbit_eV": 0.0, "states_at_fermi_level_with_spin_orbit_per_eV_per_atom": 0.49, "dimensions_of_bonding": 3, "is_polar": false, "nearest_neighbours_Å": {"Cr–C": 2.04, "Cr–Ge": 2.65, "Cr–Sn": 2.89}, "neighbours": {"Cr1": "3 C at 2.04 Å, 3 Ge at 2.65 Å and 9 Cr (3 at 2.67 and 6 at 3.08 Å)", "Cr2": "3 C at 2.04 Å, 9 Cr (3 at 2.67 and 6 at 3.08 Å) and 3 Sn at 2.89 Å", "Sn": "6 Cr at 2.89 Å and 6 Sn at 3.08 Å [anticuboctahedron]", "Ge": "6 Cr at 2.65 Å and 6 Ge at 3.08 Å", "C": "6 Cr at 2.04 Å [CCr₆ octahedron, angles 82 to 98°]"}, "lowest_mixture_of_other_formulas": [{"formula": "Cr3GeC", "space_group": "Cmcm", "share_of_atoms": 0.625, "formation_energy_eV_per_atom": -0.04, "structure_is_from": "the Materials Project"}, {"formula": "Cr3C2", "space_group": "Pnma", "share_of_atoms": 0.208, "formation_energy_eV_per_atom": -0.004, "structure_is_from": "the Materials Project"}, {"formula": "Sn", "share_of_atoms": 0.125}, {"formula": "C", "share_of_atoms": 0.042}], "energy_above_that_mixture_meV_per_atom": 22}, "structure": {"cell": {"a": 3.079, "c": 12.501}, "sites": [["Cr", "2g", 0, 0, 0.3424], ["Cr", "2h", "1/3", "2/3", 0.1826], ["Sn", "1a", 0, 0, 0], ["Ge", "1d", "1/3", "2/3", 0.5], ["C", "2i", "2/3", "1/3", 0.262]], "relaxed_in": "r²SCAN", "before_relaxation": {"source": "a calculated one from the Open Quantum Materials Database", "space_group": "P-6m2", "cell": {"a": 3.037, "c": 12.205}, "sites": [["Cr", "2g", 0, 0, 0.3403], ["Cr", "2h", "1/3", "2/3", 0.1825], ["Sn", "1a", 0, 0, 0], ["Ge", "1d", "1/3", "2/3", 0.5], ["C", "2i", "2/3", "1/3", 0.2598]]}}, "notes_on_the_results": {"notes": ["Through its 3 C, each Cr shares edges with 3 Cr, and corners with 9 Cr (Cr–C–Cr 98 to 180°). That count leaves out Sn and Ge.", "The formation energy is relative to antiferromagnetic bcc Cr, grey Sn, diamond Ge and graphite."]}, "run_times": {"relaxation_and_ground_state": ["The learned potential PET-OMat, first guess at the structure, which DFT may not use (8 atoms): 9 s on 4 vCPUs (AMD EPYC).", "r²SCAN single point, 22 runs (8 atoms): from 5 s (676 k-points, light settings) to 69 s (1,024 k-points, spin-polarised) on 4 vCPUs, summing to 5.4 min.", "r²SCAN single point, 20 runs (spin-polarised): from 5 s (16 atoms, 338 k-points, light settings) to 40 s (16 atoms, 392 k-points, light settings) on 16 vCPUs, summing to 5.7 min.", "r²SCAN relaxation, 11 runs (spin-polarised): from 10 s (8 atoms, 432 k-points, 6 steps) to 67 s (16 atoms, 512 k-points, 7 steps) on 16 vCPUs, summing to 4.0 min.", "r²SCAN single point with band energies (16 atoms, 512 k-points, bands at 116 k-points, spin-polarised): 24 s on 16 vCPUs (AMD EPYC).", "r²SCAN single point with density of states (16 atoms, 200 k-points, 1,600-point k-mesh for the density of states, spin-polarised): 16 s on 16 vCPUs (AMD EPYC).", "r²SCAN+SOC single point with density of states (16 atoms, 200 k-points, 1,600-point k-mesh for the density of states): 40 s on 16 vCPUs (AMD EPYC).", "Together these used 3.3 vCPU-hours."]}}